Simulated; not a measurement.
{"formula": "PbVO2(SeO3)F", "space_group": "Pbca", "property": "relaxed structure and ground state", "method": {"name": "RPBE", "program": "dft", "in_general": "The crystal is relaxed with density functional theory in a plane-wave PAW code, using RPBE, a GGA functional, with spin. DFT starts from a learned potential's guess (PET-MAD or PET-OMat) where that lies near the starting structure, and from the starting structure too where the guess goes far. A few collinear magnetic orders are tried wherever a moment survives, and the relaxation keeps the starting symmetry unless such an order lowers it. All this is at 0 K, for perfectly ordered crystals, without zero-point energy, spin–orbit coupling, a Hubbard U or long-range dispersion forces.", "caveats": ["Spin–orbit coupling, which is left out, may narrow this gap. In our tests on 186 insulators with lead, pooled over methods from PBE and r²SCAN to hybrids and G₀W₀, it took 0.3 eV off the gap in the median, and up to 1.4."]}, "values": {"volume_Å3_per_atom": 17.5, "density_g_per_cm3": 4.6, "formation_energy_eV_per_atom": -1.598, "band_gap_eV": 2.94, "least_direct_gap_eV": 2.94, "magnetic_order": "none"}, "structure": {"cell": {"a": 8.548, "b": 14.271, "c": 10.331}, "sites": [["Pb", "8c", 0.1362, 0.1454, 0.2413], ["V", "8c", 0.0924, 0.5921, 0.9537], ["Se", "8c", 0.1969, 0.5938, 0.5536], ["O", "8c", 0.0551, 0.0085, 0.3716], ["O", "8c", 0.1491, 0.6124, 0.3955], ["O", "8c", 0.1182, 0.147, 0.5628], ["O", "8c", 0.1936, 0.657, 0.8573], ["O", "8c", 0.2356, 0.0281, 0.0609], ["F", "8c", 0.106, 0.678, 0.1131]], "relaxed_in": "RPBE", "starting_structure": "a measured one from the Crystallography Open Database", "before_relaxation": {"space_group": "Pbca", "cell": {"a": 8.147, "b": 13.026, "c": 9.812}, "sites": [["Pb", "8c", 0.142, 0.1733, 0.2343], ["V", "8c", 0.0827, 0.5972, 0.9502], ["Se", "8c", 0.1724, 0.5891, 0.55], ["O", "8c", 0.0449, 0.0155, 0.3717], ["O", "8c", 0.1336, 0.6076, 0.3845], ["O", "8c", 0.1411, 0.152, 0.5681], ["O", "8c", 0.1766, 0.6664, 0.8364], ["O", "8c", 0.2279, 0.04, 0.054], ["F", "8c", 0.0977, 0.7014, 0.0997]]}}, "measured": ["Measured at an unlisted temperature: a = 8.147 Å, b = 13.026 Å and c = 9.812 Å (Cao et al., Inorganic Chemistry, 2014; COD 4340647). The relaxed volume is 21.0% larger. In the measured cell, the relaxed fractional coordinates put the farthest atom 0.37 Å from its measured place. One V atom's nearest F in the measured crystal lies at 2.00 Å, and in the relaxed one those two lie 2.06 Å apart. Either the calculation or the measurement may be at fault, since published coordinates are often much less sure than the cell."], "notes_on_the_results": {"notes": ["Relaxed PbVO₂(SeO₃)F: space group Pbca, 72 atoms in the primitive cell, 17.50 Å³ per atom, 4.60 g/cm³", "Neighbours: Pb has 4 O (2 at 2.47, 1 at 2.65 and 1 at 2.86 Å) and 2 F at 2.60 and 2.61 Å [2 more O at 3.32 to 3.39 Å]. V has 4 O (2 at 1.61 to 1.70 and 2 at 1.97 to 2.05 Å, the nearest two 106° apart) and 1 F at 2.06 Å [VO₄F square pyramid; 1 more O at 2.50 Å]. Se has 3 O (1 at 1.71, 1 at 1.76 and 1 at 1.77 Å) [SeO₃ trigonal pyramid]. O1 has 1 V at 1.70 Å and 1 Pb at 2.47 Å (V–O–Pb 153°). O2 has 1 Se at 1.71 Å and 2 Pb at 2.47 and 2.86 Å. O3 has 1 Se at 1.76 Å and 1 V at 1.97 Å (Se–O–V 130°). O4 has 1 V at 1.61 Å. O5 has 1 Se at 1.77 Å, 1 V at 2.05 Å (Se–O–V 123°) and 1 Pb at 2.65 Å. F has 1 V at 2.06 Å and 2 Pb at 2.60 and 2.61 Å. The shortest V–V distance is 3.21 Å and Pb–V 3.78 Å.", "The strongest bonds, judged by their lengths, form layers, and the shortest contact between those is O–O at 3.34 Å.", "Formation energy: −1.598 eV per atom, from fcc Pb (space group Fm-3m), bcc V (space group Im-3m), trigonal Se (space group P3_121), O₂ molecules and F₂ molecules.", "Magnetism: no moments survive from a start with parallel spins.", "Band gap (RPBE): 2.94 eV, direct, at Γ. Spin–orbit coupling, which is left out, may narrow this gap. In our tests on 186 insulators with lead, pooled over methods from PBE and r²SCAN to hybrids and G₀W₀, it took 0.3 eV off the gap in the median, and up to 1.4."]}, "run_times": {"this_calculation": ["The learned potential PET-OMat, first guess at the structure, which DFT may not use (72 atoms): 13 s on 4 vCPUs (Intel Xeon).", "RPBE single point (72 atoms, 12 k-points, spin-polarised): 71 s on 16 vCPUs (Intel Xeon).", "RPBE relaxation, 3 runs (72 atoms): from 24 s (8 k-points, 2 steps) to 73 s (12 k-points, 13 steps) on 16 vCPUs (Intel Xeon), summing to 2.4 min.", "RPBE single point with band energies, 2 runs (72 atoms, 8 k-points): 26 s (bands at 5 k-points) and 94 s (bands at 52 k-points) on 16 vCPUs (Intel Xeon).", "Together these used 90 vCPU-minutes."]}}